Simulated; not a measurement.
{"fragment": "Cl", "formula": "Cl", "covered_by": "Br*, 12 in the cell, or 7.9 a nm²", "face": "TaSi₂(10-12)", "about": "Part of a network of reactions for the thermal atomic layer deposition of TaSi2 on itself. The slab was cut from the crystal at rev-vdW-DF2's lattice (a = 4.800, c = 6.586 Å), and is 7.6 Å thick, with its lowest 52% of atoms held and Si outermost. In rev-vdW-DF2 it had the lowest surface energy of 24 endings of 6 low-index faces that aren't polar, each in its smallest cell, at chemical potentials midway between those of the film's equilibria with its two neighbouring solids. In rev-vdW-DF2's tests of this slab with Cl, CO and an adatom, a finer k-mesh than the energies' moved an energy of adsorption by up to 0.009 eV (0.6%), a wider cell (where the site was the same) by 0.01 eV (0.7%), and more held layers by 0.06 eV (3.8%), where the percentages are of those energies' mean size.", "method": "Plane-wave PAW DFT in our DFT code. rev-vdW-DF2 made the structures and vibrations, from starts that learned potentials proposed, and r²SCAN+rVV10, optB88-vdW and RPBE are single points on those structures. optB88-vdW is close kin to rev-vdW-DF2, so their agreement shows little. RPBE has no dispersion, so it binds large fragments too weakly, to the slab and to each other. A star marks what is adsorbed. Energies are electronic, with no zero-point energy unless they say so. PET-MAD ran with D3 dispersion. The slab is Ta27Si60, with its lowest 45 atoms held, in a cell of 1.53 nm² by 22.5 Å, with a dipole correction. Its k-mesh is 2×2 shifted for structures and 3×3 shifted for energies, which are extrapolated from a Gaussian smearing of 0.2 eV. Each energy had a search for lower electronic states. rev-vdW-DF2's also tested for a magnet, and the other methods have spin only where it found one. In a bond or a structure the slab's atoms are marked (s) and the layer's (l), and z is from the slab's highest atom under the layer alone. Atoms count as bonded within 1.22 times the sum of their covalent radii plus 0.1 Å, and hollows of different stacking aren't told apart. Wavenumbers are with the slab held still, so by the reduced mass the stretch of a bond to one of its atoms is too low, by up to about half where that atom is much the lighter. The layer is held still too, so the stretch of a heavy atom's bond to one of its light atoms can be several times too low. The layer's copies are spectators, and whatever the equation names is added to them. Every structure has that same count, which stay whole on the slab but are arranged anew, and its energy is taken against the layer alone, as its own search arranged it, which needn't be the lowest way. What is added can squeeze the spectators into the rest of a small cell, which can cost more than on a wide face at this coverage. Only a metal atom that is added, bare or in a complex, may bond to spectators, and not if one of its ligands is their like. Any other bond to one counts as another species, and so as another step. Whether such a layer would form, or last at a process's temperature, isn't tested here.", "the_layer_alone_in_rev-vdW-DF2": {"copies_by_their_bonds": {"Br to 1 Si and 1 Ta": 6, "Br to 1 Si": 5, "Br to 1 Ta": 1}, "it_rebuilds_the_face": "It moves atoms of the slab by up to about 1.4 Å."}, "known_errors": ["Against 9 binding energies of H, O and small molecules on Ru, Rh and Ir, derived from measurements, the mean absolute error was 0.33 eV (29% of the mean size) in rev-vdW-DF2, 0.49 (43%) in r²SCAN+rVV10, 0.33 (29%) in optB88-vdW and 0.29 (25%) in RPBE. In rev-vdW-DF2, all of them were too strong. RPBE's error is mostly that of NH₃ and two alkanes, which it binds too weakly or not at all. In rev-vdW-DF2, 7 differences between them of over 0.2 eV (0.61 on average) were 25% off, and 100% had the right sign. So rev-vdW-DF2 missed our pass mark (0.2 eV and 25%, with differences under 50% off and 85% right in sign). Trends between faces are barely tested. No measured case had a halogen, a precursor or a large ligand, or was on Mo or a compound.", "That check is of clean faces. Among spectators only two values were checked, water's binding among O on Ru and CO's barrier to burning among O on Rh (with 0.44 of a layer, against the measured 0.5), and the mean absolute error was 0.18 eV (20% of the mean size) in rev-vdW-DF2, 0.33 (37%) in r²SCAN+rVV10, 0.18 (21%) in optB88-vdW and 0.27 (30%) in RPBE. These are too few for a pass.", "A lower arrangement may exist. A fragment that is no step's reactant has seldom had such a start.", "Of 161 random states and tops on covered faces, a search twice as long from another seed found one lower by over 0.1 eV for 29 (18%), by 1.12 eV at most, and only a higher one for 25. It found one for 1 of the 2 that had none.", "In 14 random cases with no spin in the narrower cells, VASP's r²SCAN+rVV10 gave the saddles' heights over their two ends within 0.008 eV of this program's on average (1.0% of their mean size), and 0.04 eV at worst."], "search": "The learned potential PET-MAD relaxed 118 starts, and then 64 changes to the lowest. Some were set aside, as one of the slab's atoms left its site (11 starts); it bonded to a spectator (1 start). Another learned potential relaxed the lowest again. DFT relaxed 4 of the proposed structures.", "reaction": "Cl(g) → Cl*", "its_energy_eV": {"covered": {"rev-vdW-DF2": -2.73, "r²SCAN+rVV10": -2.8, "optB88-vdW": -2.77, "RPBE": -1.93, "range": "0.87 eV, 34% of their mean size (0.07 eV without RPBE)", "signs": "agree"}, "clean": {"rev-vdW-DF2": -3.62, "r²SCAN+rVV10": -3.72, "optB88-vdW": -3.57, "RPBE": -3.11}}, "rise_from_the_clean_face_eV": {"rev-vdW-DF2": 0.9, "r²SCAN+rVV10": 0.92, "optB88-vdW": 0.8, "RPBE": 1.18, "range": "0.38 eV, 40% of their mean size (0.12 eV without RPBE)", "signs": "agree"}, "in_rev-vdW-DF2": {"bonded": "Cl to 1 Si and 1 Ta", "bonded_on_the_clean_face": "Cl to 1 Si and 1 Ta", "bonds_to_the_slab_Å": {"Cl1–Si(s)": [2.17], "Cl1–Ta(s)": [2.64]}, "bader_charge_e": -0.71, "work_function_eV": {"the_layer_alone": 5.22, "with_it": 5.12}, "wavenumbers_cm-1": "140 193 289", "to_the_nearest_spectators_Å": ["Cl1–Br(l) 3.16", "Cl1–Br(l) 3.30", "Cl1–Br(l) 3.45"], "structure_Å": "Cl1 0.00 0.00 0.94; Ta(s) -1.59 0.87 -0.98; Si(s) 0.74 -2.00 0.49; Br(l) -3.05 0.61 1.46; Br(l) 0.76 -2.74 2.61; Br(l) -0.71 3.12 2.21"}, "notes_on_the_results": {"doubts": ["Cl*, with the layer, moves an atom of the slab by about 1.97 Å, so it doesn't simply lie on the face as that was cut."]}, "run_times": ["a search for a fragment's layers with the learned potential PET-MAD (109 atoms): 3,110 s on 16 vCPUs (AMD EPYC).", "anneals by molecular dynamics, and relaxations with a learned potential, and not DFT (99 atoms): 97 s on one shared H100.", "relaxations with a learned potential, and not DFT, 2 runs (99 to 100 atoms): 2 s each on one shared H100.", "rev-vdW-DF2 relaxation of a slab in our DFT code, 9 runs (99 to 100 atoms): 85 to 347 s each on 16 vCPUs (AMD EPYC, Intel Xeon).", "rev-vdW-DF2 single point on a slab in our DFT code, with a search for lower electronic states, 6 runs (99 to 100 atoms): 30 to 565 s each on 16 vCPUs (AMD EPYC, Intel Xeon).", "a search for a fragment's poses with the learned potential PET-MAD (88 atoms): 91 s on 16 vCPUs (AMD EPYC).", "a search for a fragment's poses among spectators with the learned potential PET-MAD (100 atoms): 450 s on 16 vCPUs (Intel Xeon).", "r²SCAN+rVV10 single point on a slab in our DFT code, with a search for lower electronic states, 3 runs (99 to 100 atoms): 198 to 461 s each on 16 vCPUs (AMD EPYC, Intel Xeon).", "optB88-vdW single point on a slab in our DFT code, with a search for lower electronic states, 3 runs (99 to 100 atoms): 57 to 66 s each on 16 vCPUs (AMD EPYC).", "RPBE single point on a slab in our DFT code, with a search for lower electronic states, 3 runs (99 to 100 atoms): 41 to 98 s each on 16 vCPUs (AMD EPYC, Intel Xeon).", "rev-vdW-DF2 force constants of an adsorbate by finite differences in our DFT code (100 atoms): 459 s on 16 vCPUs (Intel Xeon)."]}